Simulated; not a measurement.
{"formula": "ErCl3", "space_group": "C2/m", "property": "infrared spectrum", "method": {"name": "r²SCAN+rVV10, from the harmonic vibrations at Γ and the Born charges, with the response to a field in r²SCAN", "program": "our DFT code", "known_error": "In our tests of r²SCAN on 200 measured infrared and Raman lines of 41 crystals, half of the frequencies were within 1.6% and nine in ten within 7%, soft ones worst, but no intensity was compared with a measurement; none of those tests used our PAW files with 4f in the core."}, "notes": ["By symmetry, the optical modes are 6Ag + 6Bg, seen in Raman spectra alone; and 4Au + 5Bu, seen in infrared spectra alone.", "Only a few kinds of bond are examined in naming a mode's motion, so it may also stretch others.", "The lines are at their harmonic, transverse frequencies. Stability away from Γ wasn't calculated. Intensities are areas, averaged over directions and for a mole of the formula as it's written. A relative one has the largest as 100, and is null where symmetry forbids the line. Brackets give the direction of the field that is absorbed. Only the main shares of the kinetic energy are given.", "The remaining notes are on the crystal's structure and ground state.", "A real form can lie above another if it is made at high pressure or temperature. DFT can also misrank two forms, as r²SCAN puts rutile above anatase, and hcp Co above bcc.", "Er is calculated as trivalent, with its 4f electrons held in the core, so their moment and levels are left out. Its PAW file is pslibrary's, regenerated with an added f projector that was set by agreement with VASP.", "The gap in r²SCAN+rVV10 is usually too narrow, but the 4f levels that are left out, above all Pr's and Tb's, can really lie inside a wide gap, and make the real one narrower still."], "caution": "Some of these results are doubtful; see the notes after them.", "values": {"infrared_active_lines": 9, "strongest_line_cm-1": 208, "its_intensity_km_per_mol": 190, "total_intensity_km_per_mol": 594, "highest_polar_longitudinal_frequency_cm-1": 281, "lines": [{"frequency_cm-1": 46, "symmetry": "Bg", "relative_intensity": null, "raman_active": true, "kinetic_energy": "Er 84%, Cl 16%"}, {"frequency_cm-1": 68, "symmetry": "Bu (⊥ b)", "relative_intensity": 2, "raman_active": false, "kinetic_energy": "Cl 93%"}, {"frequency_cm-1": 68, "symmetry": "Bg", "relative_intensity": null, "raman_active": true, "kinetic_energy": "Cl 98%"}, {"frequency_cm-1": 73, "symmetry": "Ag", "relative_intensity": null, "raman_active": true, "kinetic_energy": "Cl 99%"}, {"frequency_cm-1": 99, "symmetry": "Ag", "relative_intensity": null, "raman_active": true, "kinetic_energy": "Cl 100%"}, {"frequency_cm-1": 105, "symmetry": "Bu (⊥ b)", "relative_intensity": 15, "raman_active": false, "kinetic_energy": "Cl 85%, Er 15%"}, {"frequency_cm-1": 109, "symmetry": "Au (∥ b)", "relative_intensity": 17, "raman_active": false, "kinetic_energy": "Cl 84%, Er 16%"}, {"frequency_cm-1": 114, "symmetry": "Bg", "relative_intensity": null, "raman_active": true, "kinetic_energy": "Er 83%, Cl 17%"}, {"frequency_cm-1": 114, "symmetry": "Ag", "relative_intensity": null, "raman_active": true, "kinetic_energy": "Er 81%, Cl 19%"}, {"frequency_cm-1": 208, "symmetry": "Au (∥ b)", "relative_intensity": 93, "raman_active": false, "kinetic_energy": "Cl 85%, Er 15%", "motion": "stretches Er–Cl"}, {"frequency_cm-1": 208, "symmetry": "Bu (⊥ b)", "relative_intensity": 100, "raman_active": false, "kinetic_energy": "Cl 82%, Er 18%", "motion": "stretches Er–Cl"}, {"frequency_cm-1": 214, "symmetry": "Bg", "relative_intensity": null, "raman_active": true, "kinetic_energy": "Cl 98%", "motion": "stretches Er–Cl"}, {"frequency_cm-1": 218, "symmetry": "Bg", "relative_intensity": null, "raman_active": true, "kinetic_energy": "Cl 86%", "motion": "stretches Er–Cl"}, {"frequency_cm-1": 219, "symmetry": "Ag", "relative_intensity": null, "raman_active": true, "kinetic_energy": "Cl 99%", "motion": "stretches Er–Cl"}, {"frequency_cm-1": 226, "symmetry": "Au (∥ b)", "relative_intensity": 19, "raman_active": false, "kinetic_energy": "Cl 92%", "motion": "stretches Er–Cl"}, {"frequency_cm-1": 226, "symmetry": "Bu (⊥ b)", "relative_intensity": 13, "raman_active": false, "kinetic_energy": "Cl 94%", "motion": "stretches Er–Cl"}, {"frequency_cm-1": 249, "symmetry": "Bu (⊥ b)", "relative_intensity": 54, "raman_active": false, "kinetic_energy": "Cl 68%, Er 32%", "motion": "stretches Er–Cl"}, {"frequency_cm-1": 258, "symmetry": "Ag", "relative_intensity": null, "raman_active": true, "kinetic_energy": "Cl 85%, Er 15%", "motion": "stretches Er–Cl"}, {"frequency_cm-1": 260, "symmetry": "Bg", "relative_intensity": null, "raman_active": true, "kinetic_energy": "Cl 85%, Er 15%", "motion": "stretches Er–Cl"}, {"frequency_cm-1": 264, "symmetry": "Ag", "relative_intensity": null, "raman_active": true, "kinetic_energy": "Cl 99%", "motion": "stretches Er–Cl"}, {"frequency_cm-1": 272, "symmetry": "Au (∥ b)", "relative_intensity": 0, "raman_active": false, "kinetic_energy": "Cl 100%", "motion": "stretches Er–Cl"}]}, "structure": {"cell": {"a": 6.743, "b": 11.64, "c": 6.32, "beta": 110.66}, "sites": [["Er", "4g", 0, 0.1663, 0], ["Cl", "4i", 0.2205, 0, 0.2508], ["Cl", "8j", 0.2414, 0.1779, 0.7561]], "relaxed_in": "r²SCAN+rVV10", "starting_structure": "a measured one from the Crystallography Open Database"}, "ground_state": {"method": "r²SCAN+rVV10", "program": "our DFT code", "energy_above_hull_meV_per_atom": 12, "magnetic_order_without_4f_moments": "none"}, "notes_on_the_results": {"notes": ["The second strongest line, at 208 cm⁻¹, is 93% as strong as the strongest, so a small error could make them change places.", "The Born charges, as means over directions and each element's atoms, are 3.38 for Er and −1.13 for Cl. A line's dipole needn't follow from the mean Born charges, since their principal values run from 2.61 to 3.78 for Er and from −1.84 to −0.49 for Cl.", "The remaining notes are on the crystal's structure and ground state.", "The crystal lies 12 meV per atom above another structure of this formula, one built by analogy with a form of DyCl₃, in space group Cmcm."]}, "run_times": {"this_property": ["Our DFT code, r²SCAN+rVV10 finite-difference Γ-point phonons with their ground state (8 atoms, 36 k-points): 3.6 min on 16 vCPUs (AMD EPYC).", "Our DFT code, r²SCAN DFPT permittivity and Born charges with their ground state (8 atoms, 36 k-points, 48-point k-mesh for the field's response in a reduced basis, 192-point k-mesh for the sum of the electric susceptibility): 60 s on 16 vCPUs (AMD EPYC).", "Together these used 74 vCPU-minutes."]}}